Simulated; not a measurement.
{"defect": "a dangling bond on In, backed by two P and one O", "passivant": "Mg in place of the In", "place": "0.4 Å into the InP from interface 1, the upper cation-terminated (001) face of InP under Al₂O₃", "stack": "Al₂O₃ on In-terminated InP(001)", "series": ["one dangling bond's passivants (at H114, a dangling bond on In, backed by two P and one O) in a stack of Al₂O₃ on In-terminated InP(001), by the passivant"], "model": "The clean cell has 262 atoms and is 11.8 × 11.8 Å in the plane. It repeats 19 Å of InP and 13 Å of amorphous Al₂O₃, with no vacuum. The cell is a periodic stack of 19 Å of InP(001), at its own r²SCAN lattice in the plane, and 13 Å of amorphous Al₂O₃, of about 3.2 g/cm³. The channel's two faces have 34 In–O and 2 In–H bonds. The film has just enough oxygen to close every shell. The learned potentials NEP89 and PET-MAD melted the film and cooled it over about 140 ps, with restraints that kept the faces' chosen bonds, the layers and a small dipole, and kept it from crystallising. It was chosen from several such quenches for a clean gap and a weak field in the channel, in r²SCAN, as Al₂O₃ on cation-terminated In₀.₅Ga₀.₅As(001), whose elements were then changed. r²SCAN made and undid 12 defects in it, to let it settle, and relaxed its atoms and its period. A real interface has many local structures, and this is only one model. The disorder of so small a cell leaves a built-in field of about 0.5 V/nm in the film, in HSE06, which shifts its levels with depth.", "method": "Plane-wave PAW DFT in our DFT code, with waves that fade out about a cutoff of 510 eV and end at 561, the one k-point (¼, ¼, ¼) and 0.01 eV of Gaussian smearing. The meta-GGA r²SCAN and the screened hybrid HSE06 each relaxed all the atoms, at a fixed lattice. The learned potential PET-MAD, which knows no charge, relaxed 9 starts of the bare defect and 14 with the passivant, and proposed their forms. Rough neutral single points, and then the relaxed states' orbitals, suggested which charges could be stable with the Fermi level between about -1.6 and 2.9 eV on HSE06's scale below. No charge past ±4 was tried, nor past ±2 in a cell that differs from the clean one only by an O atom or an added H. r²SCAN relaxed the likeliest forms, and any that were built by rule, with the charge +1, 0 or −1 when bare and 0 with the passivant. HSE06 relaxed the lowest of them, and further starts. Each charge's lowest state was then solved again with a free spin and a search for lower electronic states. A charge counts only if it stays at the defect, and its periodic images are removed by this study's own solution of Komsa and Pasquarello's model for layered dielectrics. The single points are only of the charges that HSE06 holds. So small a cell can't show a shallow level. A layer's band edges are calculated apart, in the same functional on a k-mesh, and lined up by the potential at its inner atoms. They are the bulk material's, and lack a thin layer's confinement, though a monolayer's are those of the lone sheet. A crystal's have r²SCAN's shift from spin–orbit coupling, which nothing else has, and a glass's lie in the tails of its bands. No energy has vibrations or temperature.", "known_errors": "Against 10 measured activation energies of H₂'s reaction with dangling bonds and of the H's loss, with zero-point terms, HSE06 was 0.35 eV off on average (16% of their size). That missed our marks, but beat predicting no change between like cases. The others' mean misses were: HISS 0.36 eV (17%), r²SCAN 0.39 eV (18%). At the Si and Ge of a channel, its barriers counted from H₂ in the gas were on average 0.33 eV too low (21%), and its energies to free an H atom 0.48 eV too high (18%). Some of the measured barriers count from H₂ dissolved in the oxide, which could move that first error by 0.1 eV (6%) either way. Those are all in Si, SiGe, SiC or SiO₂, and no other material's, passivant's or step's energy was checked. r²SCAN's anharmonic X–H stretches were on average 2.6% from 12 measured ones, some of them on free surfaces. That failed our check, as it did no better between like cases than predicting no change. Against 10 measured levels of dangling bonds at Si and SiC under SiO₂, HSE06 was 0.58 eV off on average (28% of the gap). That failed our check, as it did no better between like cases than predicting no change. On Si its +1/0 levels were on average 0.31 eV too low (28%), and its 0/−1 levels 0.13 eV too high (12%). On SiC those of a C adatom over a second-layer C, which may not be the measured centre, were 2.01 eV too high (62%). Against 46 measured levels of main-group defects in bulk crystals, placed in the middle of such stacks' channels, HSE06 gave a value for 43, and was 0.13 eV off on average (7% of the gap). That missed our marks, but beat predicting no change between like cases. Against 24 measured levels of transition metals placed likewise, HSE06 was 0.18 eV off on average (13% of the gap). That passed our check. Against 9 measured levels in insulators, which are less surely assigned, HSE06 gave a value for 7, and was 0.54 eV off on average (8% of the insulator's calculated gap), mostly too low. That missed our marks, but beat predicting no change between like cases. Against 36 measured valence offsets at insulators, HSE06 was 0.73 eV off on average (36% of their size), mostly too low. That missed our marks, but beat predicting no change between like cases. HSE06's isotropic hyperfine couplings were a median of 22% from 9 measured ones. That missed our marks, but beat predicting no change between like cases. This stack's HSE06 barrier for electrons from the valence edge of InP into amorphous Al₂O₃, as a mean over its interfaces, is 0.16 eV (4%) over the median of 2 laboratories' measurements, which span 0.6 eV. A 4×4 k-mesh moved r²SCAN's formation energies of seven defects by up to 0.03 eV (about 1%) in a stack on Si that is 12 Å wide, and a Si vacancy's by 0.18 eV (about 5%) in one of 11 Å. The search for forms had one round unless the method says two, and it can miss a lower one, above all in a glass. After one round, a harder search put some charge over 0.1 eV lower in r²SCAN in 18 of 70 random defects, by 0.55 eV on average (19% of those formation energies) and up to 1.3. After two, a third round did so in 8 of 50 others, by 0.47 eV on average (23% of those formation energies) and up to 1.0. A state with fewer than two unpaired electrons had our DFT code's light search for lower electronic states, and its standard one lowered none of 180 such states. In 139 defects, VASP's r²SCAN levels on the same structures differed by 0.02 eV on average (0.8% of the first layer's HSE06 gap). In 73 cases drawn at random, a wider search from another seed found a passivated form over 0.1 eV lower in r²SCAN for 21, by up to 3.44 eV (74% of its binding energy). In 69 cases, VASP's r²SCAN binding energy on the same structures differed by 0.03 eV on average (0.5%).", "notes": ["Bare: In HSE06's charge +1 the stack has rebonded well beyond the defect, and an atom over 5 Å away has moved by over 1 Å. Its energy and levels include that rearrangement.", "Bare: At a level outside the gap of InP, one of the two charges would in time give its carrier to those bands. It stays at the defect here, since this thin cell's gap is wider or its own atoms hold it.", "With the passivant: No other charge was run, as no form had an orbital at the defect that could take one in that range. This cell can't show a shallow level."], "conventions": "Edges, levels and orbitals count from each functional's own valence edge of InP, where that layer comes nearest to the bare defect. A built-in field makes that edge vary with depth, which moves any energy that changes the charge. A binding energy is what it takes to remove the passivant, and a reaction energy is negative where passivation gives energy off. A solid element has its r²SCAN structure, a dense k-mesh, and no spin unless it's Cr, Mn, Fe, Co or Ni. A hybrid's energy for a metal is a doubtful zero, as the program often warned there of an unstable state, and its search lowered Co and Ni by 0.1 to 0.3 eV an atom. An energy at an edge or at mid-gap has the Fermi level there in InP, and each defect in its lowest held charge. Atoms keep their numbers in the clean stack, added ones follow those, and z runs across the layers. Each near atom is at its periodic image nearest the defect, so a bond may cross the cell's edge. An IAO charge is an atom's charge in our DFT code's intrinsic atomic orbitals.", "band_edges_eV": {"HSE06": {"InP": {"valence": 0.0, "conduction": 1.32}, "amorphous Al₂O₃": {"valence": -1.72, "conduction": 3.72}}, "HISS": {"InP": {"valence": 0.0, "conduction": 1.7}, "amorphous Al₂O₃": {"valence": -2.18, "conduction": 4.32}}, "TASK": {"InP": {"valence": 0.0, "conduction": 1.78}, "amorphous Al₂O₃": {"valence": -1.25, "conduction": 4.87}}, "r²SCAN": {"InP": {"valence": 0.0, "conduction": 1.0}, "amorphous Al₂O₃": {"valence": -1.15, "conduction": 3.22}}, "G₀W₀ from HSE06, in the bulk crystal, on HSE06's scale, with no like correction to the defect's levels": {"known_error": "G₀W₀'s edges aren't shown to be better than the hybrids'. It has no vertex terms or vibrations, its gap of Si is 1.41 eV, or 26% over the 1.12 measured at room temperature, and a start from r²SCAN made seven crystals' gaps 6 to 15% narrower.", "InP": {"valence": -0.57, "conduction": 0.9}}}, "effect on the gap of InP": {"bare, it has a deep level in the gap; with the passivant, it is neutral across the gap": ["HSE06", "HISS", "r²SCAN"]}, "lowest_held_charges_as_the_Fermi_level_rises_through_that_gap": {"bare": {"HSE06": ["+1", "0"], "HISS": ["+1", "0"], "TASK": ["+1", "0", "−1"], "r²SCAN": ["+1", "0"]}, "passivated": {"HSE06": ["0"], "HISS": ["0"], "r²SCAN": ["0"]}}, "charge_transition_levels_eV": {"bare": {"0/−1": {"HSE06": 1.44, "HISS": 1.72, "TASK": 1.39, "r²SCAN": 1.17}}, "passivated": "No deep level was found."}, "agreement_of_the_functionals": {"all_give_the_reaction_with_the_elements_one_sign": true, "all_give_one_effect_on_the_gap": true}, "bare_at_mid-gap_in_HSE06": [{"charge": "+1", "net_spin_moment_mu_B": 0, "atoms": [{"atom": "In102", "bonds_angstrom": {"O108": 2.072, "P94": 2.462, "P93": 2.551}, "bond_angles_degrees": [110.5, 121.4, 124.2], "iao_charge": 0.74, "iao_charge_in_the_clean_stack": 0.58}, {"atom": "P94", "bonds_angstrom": {"In102": 2.462, "In81": 2.561, "In86": 2.586}, "bond_angles_degrees": [90.2, 100.1, 109.5], "iao_charge": -0.36, "iao_charge_in_the_clean_stack": -0.35}, {"atom": "In97", "bonds_angstrom": {"O109": 2.044, "O107": 2.089, "O112": 2.211, "P91": 2.562}, "bond_angles_degrees": [81.3, 96.4, 103.8, 114.3, 116.6, 141.4], "iao_charge": 1.03, "iao_charge_in_the_clean_stack": 0.86}, {"atom": "In99", "bonds_angstrom": {"O105": 2.066, "O111": 2.146, "P89": 2.468, "P96": 2.773}, "bond_angles_degrees": [81.9, 103.3, 106.0, 113.2, 118.3, 134.4], "iao_charge": 0.9, "iao_charge_in_the_clean_stack": 1.0}, {"atom": "O184", "bonds_angstrom": {"Al202": 1.724, "Al143": 1.806, "Al207": 1.85}, "bond_angles_degrees": [88.0, 131.8, 132.0], "iao_charge": -0.91, "iao_charge_in_the_clean_stack": -0.9}, {"atom": "O112", "bonds_angstrom": {"Al180": 1.783, "In100": 2.121, "In97": 2.211}, "bond_angles_degrees": [105.9, 120.6, 126.3], "iao_charge": -0.86, "iao_charge_in_the_clean_stack": -0.88}, {"atom": "Al143", "bonds_angstrom": {"O105": 1.723, "O162": 1.746, "O238": 1.783, "O184": 1.806}, "bond_angles_degrees": [85.5, 94.9, 107.0, 110.3, 118.0, 131.8], "iao_charge": 1.31, "iao_charge_in_the_clean_stack": 1.32}], "new_bonds_angstrom": {"In97–O112": 2.21, "Al143–O184": 1.81}, "broken_bonds_angstrom": {"P94–In97": 3.37, "In99–O184": 3.08, "O112–Al143": 2.78}, "largest_move_of_a_host_atom_angstrom": {"within 5 Å": 0.6, "beyond": 1.04}, "localised_orbitals": [{"eV": 2.22, "spin": "both", "filling": 0.0, "share_on_the_near_atoms": 0.56, "largest_shares": {"In102": 0.24, "P93": 0.05, "In85": 0.04, "In86": 0.04}}], "included_correction_for_periodic_images_eV": 0.06}], "passivated_in_HSE06": [{"charge": "0", "net_spin_moment_mu_B": 0, "atoms": [{"atom": "Mg263", "bonds_angstrom": {"O108": 1.9, "P94": 2.494, "P93": 2.564}, "bond_angles_degrees": [108.1, 113.9, 131.5], "iao_charge": 1.51}], "new_bonds_angstrom": {"P93–Mg263": 2.56, "P94–Mg263": 2.49, "O108–Mg263": 1.9}, "largest_move_of_a_host_atom_angstrom": {"within 5 Å": 0.12, "beyond": 0.08}, "included_correction_for_periodic_images_eV": 0.0, "near_atoms_angstrom": {"Mg263": [0.0, 0.0, 0.0], "O108": [-0.8, -1.27, 1.16], "P94": [1.92, -0.9, -1.32], "P93": [-0.99, 1.99, -1.28], "Al241": [-0.59, -1.21, 2.95], "In101": [-2.5, -2.33, 0.47], "O182": [0.0, 0.46, 3.62], "In86": [0.48, -2.3, -2.92], "In85": [-2.49, 0.62, -2.88], "O167": [-2.29, -0.43, 3.13], "O256": [0.98, -2.17, 3.34], "P95": [-1.19, -3.65, -1.54], "O231": [2.86, -0.15, 3.0], "In97": [3.61, -2.15, 0.16], "P90": [-3.83, -1.12, -1.55], "O110": [-4.1, 0.7, 1.17], "In103": [-2.18, 3.83, -0.04]}}], "run_times": ["r²SCAN relaxation in our DFT code, 9 runs (261 to 262 atoms): 101 to 369 s each on 16 vCPUs (AMD EPYC).", "search of the defect's forms with the learned potential PET-MAD, 2 runs (261 atoms): 143 to 296 s each on 16 vCPUs (AMD EPYC).", "r²SCAN single point with a search for lower states in our DFT code, 4 runs (261 to 262 atoms): 168 to 604 s each on 16 vCPUs (AMD EPYC).", "r²SCAN rough single points on the proposed forms in our DFT code, 3 runs (261 atoms): 94 to 197 s each on 16 vCPUs (AMD EPYC, AMD EPYC 9755).", "HSE06 relaxation in our DFT code (262 atoms): 233 s on 32 vCPUs (AMD EPYC).", "HSE06 single point with a search for lower states in our DFT code, 2 runs (261 to 262 atoms): 45 to 54 s each on one H200.", "HSE06 relaxation in our DFT code, 3 runs (261 atoms): 19 to 36 s each on one H200.", "HSE06 relaxation in our DFT code, 3 runs (261 atoms): 19 to 31 s each on one H100.", "HSE06 single point with a search for lower states in our DFT code, 3 runs (261 atoms): 50 to 91 s each on one H100.", "HISS single point with a search for lower states in our DFT code, 3 runs (261 to 262 atoms): 61 to 99 s each on one H200.", "HISS single point with a search for lower states in our DFT code, 2 runs (261 atoms): 60 to 73 s each on one H100.", "TASK single point with a search for lower states in our DFT code, 4 runs (261 to 262 atoms): 163 to 592 s each on 16 vCPUs (AMD EPYC).", "r²SCAN relaxation in our DFT code, 4 runs (261 atoms): 13 to 16 s each on one H100.", "r²SCAN single point with a search for lower states in our DFT code (261 atoms): 15 s on one H100."]}